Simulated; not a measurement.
{"series": "X• + NH₃ → X–NH₂ + H (X is the site's own atom), at the dangling bond that H109 leaves in a stack of SiO₂ on relaxed Si₀.₇₅Ge₀.₂₅(001), and in stacks of the same bonding, by the channel's share of Ge", "what_changes": "the channel's share of Ge", "about": "These values are gathered from the members' own records, and the series may have further members that aren't given here. A pair of members is compared in the methods that have both. The methods disagree on it if two put it in opposite orders, each by more than any stated margin, and it's otherwise too close to tell if one is within that margin. Signs are counted likewise. A percentage is null where the mean size is within the margin. Agreement between methods doesn't show that they're right.", "quantities": [{"quantity": "the reverse barrier, in eV", "methods_and_checks": [{"for": ["50%: a dangling bond on Ge, backed by two Si and one Ge, with Si₀.₅Ge₀.₅"], "about": "Plane-wave PAW DFT, with waves that fade out about a cutoff of 510 eV and end at 561, the one k-point (¼, ¼, ¼) and 0.01 eV of Gaussian smearing. A learned potential proposed each route, and r²SCAN and HSE06 each relaxed its ends and its elastic band, unless a member's note says otherwise. The other hybrids are single points on HSE06's path, and the other functionals on r²SCAN's. Each member has its own lowest route, so the partner atoms can differ, as well as what the series changes. A route has a start and an end. Each is this route's own local minimum, with the reactants or the products side by side, and their lowest form can lie well under it. A site alone was relaxed once from the clean stack's structure, with no search for lower forms. Against 10 measured activation energies of H₂'s reaction with dangling bonds and of the H's loss, with zero-point terms, HSE06 was 0.35 eV off on average (16% of their size). That missed our marks, but beat predicting no change between like cases. The others' mean misses were: HISS 0.36 eV (17%), r²SCAN 0.39 eV (18%). At the Si and Ge of a channel, its barriers counted from H₂ in the gas were on average 0.33 eV too low (21%), and its energies to free an H atom 0.48 eV too high (18%). Some of the measured barriers count from H₂ dissolved in the oxide, which could move that first error by 0.1 eV (6%) either way. Those are all in Si, SiGe, SiC or SiO₂, and no other material's, passivant's or step's energy was checked."}, {"for": ["75%: a dangling bond on Ge, backed by two Ge and one Si, with Si₀.₂₅Ge₀.₇₅"], "about": "Plane-wave PAW DFT, with waves that fade out about a cutoff of 510 eV and end at 561, the one k-point (¼, ¼, ¼) and 0.01 eV of Gaussian smearing. A learned potential proposed each route, and r²SCAN and HSE06 each relaxed its ends and its elastic band, unless a member's note says otherwise. The other hybrids are single points on HSE06's path, and the other functionals on r²SCAN's. Each member has its own lowest route, so the partner atoms can differ, as well as what the series changes. A route has a start and an end. Each is this route's own local minimum, with the reactants or the products side by side, and their lowest form can lie well under it. A site alone was relaxed once from the clean stack's structure, with no search for lower forms. Against 10 measured activation energies of H₂'s reaction with dangling bonds and of the H's loss, with zero-point terms, HSE06 was 0.35 eV off on average (16% of their size). That missed our marks, but beat predicting no change between like cases. The others' mean misses were: HISS 0.36 eV (17%), r²SCAN 0.39 eV (18%). At the Si and Ge of a channel, its barriers counted from H₂ in the gas were on average 0.33 eV too low (21%), and its energies to free an H atom 0.48 eV too high (18%). Some of the measured barriers count from H₂ dissolved in the oxide, which could move that first error by 0.1 eV (6%) either way. Those are all in Si, SiGe, SiC or SiO₂, and no other material's, passivant's or step's energy was checked. On SiO₂ on relaxed Si₀.₂₅Ge₀.₇₅(001): The alloy's order has two planes of pure Ge and two of half Ge in turn, which a trend with depth will follow."}], "members": [{"member": "50%: a dangling bond on Ge, backed by two Si and one Ge, with Si₀.₅Ge₀.₅", "note": "In HSE06 and r²SCAN the step between the relaxed ends differs from its name, as Ge3–N213 is bonded at both ends. In HSE06 and r²SCAN the H that is given off ends bonded to Si15, and not as a free atom.", "HSE06": 0.44, "HISS": 0.61, "LC-ωPBE": 0.7, "r²SCAN": 0.4, "r²SCAN+rVV10": 0.38, "RPBE": 0.27}, {"member": "75%: a dangling bond on Ge, backed by two Ge and one Si, with Si₀.₂₅Ge₀.₇₅", "note": "In HSE06 and r²SCAN the step between the relaxed ends differs from its name, as Ge3–N213 is bonded at both ends. In HSE06 and r²SCAN the H that is given off ends bonded to Si15, and not as a free atom. In HSE06 the program warned that an end may lie above its minimum, which would make the barrier from it too low. In r²SCAN another route's start, with the reactants placed otherwise, lies 0.12 eV under this one's, so the barrier from there is that much higher.", "HSE06": 0.46, "HISS": 0.64, "LC-ωPBE": 0.74, "r²SCAN": 0.41, "r²SCAN+rVV10": 0.4, "RPBE": 0.26}], "agreement": {"margin": 0.05, "all methods": {"on_each_member's_sign": {"agree": 2, "disagree": 0}, "on_each_pair's_order": {"agree": 0, "disagree": 0, "too_close_to_tell": 1}}, "HISS against HSE06": {"on_each_member's_sign": {"agree": 2, "disagree": 0}, "on_each_pair's_order": {"agree": 0, "disagree": 0, "too_close_to_tell": 1}, "mean_difference": 0.175, "mean_absolute_difference_as_percent_of_the_mean_size": 38.9, "mean_absolute_difference_in_changes_between_members_as_percent_of_their_mean_size": null}, "LC-ωPBE against HSE06": {"on_each_member's_sign": {"agree": 2, "disagree": 0}, "on_each_pair's_order": {"agree": 0, "disagree": 0, "too_close_to_tell": 1}, "mean_difference": 0.27, "mean_absolute_difference_as_percent_of_the_mean_size": 60.0, "mean_absolute_difference_in_changes_between_members_as_percent_of_their_mean_size": null}, "r²SCAN against HSE06": {"on_each_member's_sign": {"agree": 2, "disagree": 0}, "on_each_pair's_order": {"agree": 0, "disagree": 0, "too_close_to_tell": 1}, "mean_difference": -0.045, "mean_absolute_difference_as_percent_of_the_mean_size": 10.0, "mean_absolute_difference_in_changes_between_members_as_percent_of_their_mean_size": null}, "r²SCAN+rVV10 against HSE06": {"on_each_member's_sign": {"agree": 2, "disagree": 0}, "on_each_pair's_order": {"agree": 0, "disagree": 0, "too_close_to_tell": 1}, "mean_difference": -0.06, "mean_absolute_difference_as_percent_of_the_mean_size": 13.3, "mean_absolute_difference_in_changes_between_members_as_percent_of_their_mean_size": null}, "RPBE against HSE06": {"on_each_member's_sign": {"agree": 2, "disagree": 0}, "on_each_pair's_order": {"agree": 0, "disagree": 0, "too_close_to_tell": 1}, "mean_difference": -0.185, "mean_absolute_difference_as_percent_of_the_mean_size": 41.1, "mean_absolute_difference_in_changes_between_members_as_percent_of_their_mean_size": null}}}, {"quantity": "the top's height over the separated reactants, with the site neutral, any molecule in the gas and any carrier at the band edge of the material that each member names, in eV", "methods_and_checks": [{"for": ["50%: a dangling bond on Ge, backed by two Si and one Ge, with Si₀.₅Ge₀.₅"], "about": "Plane-wave PAW DFT, with waves that fade out about a cutoff of 510 eV and end at 561, the one k-point (¼, ¼, ¼) and 0.01 eV of Gaussian smearing. A learned potential proposed each route, and r²SCAN and HSE06 each relaxed its ends and its elastic band, unless a member's note says otherwise. The other hybrids are single points on HSE06's path, and the other functionals on r²SCAN's. Each member has its own lowest route, so the partner atoms can differ, as well as what the series changes. A route has a start and an end. Each is this route's own local minimum, with the reactants or the products side by side, and their lowest form can lie well under it. A site alone was relaxed once from the clean stack's structure, with no search for lower forms. Against 10 measured activation energies of H₂'s reaction with dangling bonds and of the H's loss, with zero-point terms, HSE06 was 0.35 eV off on average (16% of their size). That missed our marks, but beat predicting no change between like cases. The others' mean misses were: HISS 0.36 eV (17%), r²SCAN 0.39 eV (18%). At the Si and Ge of a channel, its barriers counted from H₂ in the gas were on average 0.33 eV too low (21%), and its energies to free an H atom 0.48 eV too high (18%). Some of the measured barriers count from H₂ dissolved in the oxide, which could move that first error by 0.1 eV (6%) either way. Those are all in Si, SiGe, SiC or SiO₂, and no other material's, passivant's or step's energy was checked."}, {"for": ["75%: a dangling bond on Ge, backed by two Ge and one Si, with Si₀.₂₅Ge₀.₇₅"], "about": "Plane-wave PAW DFT, with waves that fade out about a cutoff of 510 eV and end at 561, the one k-point (¼, ¼, ¼) and 0.01 eV of Gaussian smearing. A learned potential proposed each route, and r²SCAN and HSE06 each relaxed its ends and its elastic band, unless a member's note says otherwise. The other hybrids are single points on HSE06's path, and the other functionals on r²SCAN's. Each member has its own lowest route, so the partner atoms can differ, as well as what the series changes. A route has a start and an end. Each is this route's own local minimum, with the reactants or the products side by side, and their lowest form can lie well under it. A site alone was relaxed once from the clean stack's structure, with no search for lower forms. Against 10 measured activation energies of H₂'s reaction with dangling bonds and of the H's loss, with zero-point terms, HSE06 was 0.35 eV off on average (16% of their size). That missed our marks, but beat predicting no change between like cases. The others' mean misses were: HISS 0.36 eV (17%), r²SCAN 0.39 eV (18%). At the Si and Ge of a channel, its barriers counted from H₂ in the gas were on average 0.33 eV too low (21%), and its energies to free an H atom 0.48 eV too high (18%). Some of the measured barriers count from H₂ dissolved in the oxide, which could move that first error by 0.1 eV (6%) either way. Those are all in Si, SiGe, SiC or SiO₂, and no other material's, passivant's or step's energy was checked. On SiO₂ on relaxed Si₀.₂₅Ge₀.₇₅(001): The alloy's order has two planes of pure Ge and two of half Ge in turn, which a trend with depth will follow."}], "members": [{"member": "50%: a dangling bond on Ge, backed by two Si and one Ge, with Si₀.₅Ge₀.₅", "note": "In HSE06 and r²SCAN the step between the relaxed ends differs from its name, as Ge3–N213 is bonded at both ends. In HSE06 and r²SCAN the H that is given off ends bonded to Si15, and not as a free atom.", "HSE06": 1.19, "HISS": 1.27, "LC-ωPBE": 1.26, "r²SCAN": 0.9, "r²SCAN+rVV10": 0.65, "RPBE": 1.53}, {"member": "75%: a dangling bond on Ge, backed by two Ge and one Si, with Si₀.₂₅Ge₀.₇₅", "note": "In HSE06 and r²SCAN the step between the relaxed ends differs from its name, as Ge3–N213 is bonded at both ends. In HSE06 and r²SCAN the H that is given off ends bonded to Si15, and not as a free atom. In HSE06 the program warned that an end may lie above its minimum, which would make the barrier from it too low. In r²SCAN another route's start, with the reactants placed otherwise, lies 0.12 eV under this one's, so the barrier from there is that much higher.", "HSE06": 1.14, "HISS": 1.22, "LC-ωPBE": 1.22, "r²SCAN": 0.85, "r²SCAN+rVV10": 0.6, "RPBE": 1.46}], "agreement": {"margin": 0.05, "all methods": {"on_each_member's_sign": {"agree": 2, "disagree": 0}, "on_each_pair's_order": {"agree": 0, "disagree": 0, "too_close_to_tell": 1}}, "HISS against HSE06": {"on_each_member's_sign": {"agree": 2, "disagree": 0}, "on_each_pair's_order": {"agree": 0, "disagree": 0, "too_close_to_tell": 1}, "mean_difference": 0.08, "mean_absolute_difference_as_percent_of_the_mean_size": 6.9, "mean_absolute_difference_in_changes_between_members_as_percent_of_their_mean_size": 0.0}, "LC-ωPBE against HSE06": {"on_each_member's_sign": {"agree": 2, "disagree": 0}, "on_each_pair's_order": {"agree": 0, "disagree": 0, "too_close_to_tell": 1}, "mean_difference": 0.075, "mean_absolute_difference_as_percent_of_the_mean_size": 6.4, "mean_absolute_difference_in_changes_between_members_as_percent_of_their_mean_size": 20.0}, "r²SCAN against HSE06": {"on_each_member's_sign": {"agree": 2, "disagree": 0}, "on_each_pair's_order": {"agree": 0, "disagree": 0, "too_close_to_tell": 1}, "mean_difference": -0.29, "mean_absolute_difference_as_percent_of_the_mean_size": 24.9, "mean_absolute_difference_in_changes_between_members_as_percent_of_their_mean_size": 0.0}, "r²SCAN+rVV10 against HSE06": {"on_each_member's_sign": {"agree": 2, "disagree": 0}, "on_each_pair's_order": {"agree": 0, "disagree": 0, "too_close_to_tell": 1}, "mean_difference": -0.54, "mean_absolute_difference_as_percent_of_the_mean_size": 46.4, "mean_absolute_difference_in_changes_between_members_as_percent_of_their_mean_size": 0.0}, "RPBE against HSE06": {"on_each_member's_sign": {"agree": 2, "disagree": 0}, "on_each_pair's_order": {"agree": 0, "disagree": 0, "too_close_to_tell": 1}, "mean_difference": 0.33, "mean_absolute_difference_as_percent_of_the_mean_size": 28.3, "mean_absolute_difference_in_changes_between_members_as_percent_of_their_mean_size": 40.0}}}]}